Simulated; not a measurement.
{"formula": "Ba6SbTe2I3", "space_group": "C2/m", "property": "plasma frequency and Fermi velocity", "method": {"name": "r²SCAN+rVV10", "program": "The DFT code and BoltzTraP2 26.3.1", "known_error": "In our tests on 28 metals, its plasma frequencies missed the measured ones by 13% in the median and were mostly too high, most of all in the magnets Fe and FeSn, at 1.7 and 2.6 times the measured."}, "notes": ["BoltzTraP2 interpolated the bands from 336 irreducible k-points. The sums over the Fermi surface are at 300 K, without spin–orbit coupling. The plasma frequency is Drude's, unscreened. All electrons are taken to have one mean free path λ, which isn't calculated. Correlations that make electrons heavier are left out."], "values": {"plasma_frequency_eV": 3.04, "rms_fermi_velocity_1e5_m_per_s": 6.48, "resistivity_times_mean_free_path_1e-16_ohm_m2": 35.3, "lowest_plasma_frequency_eV": 2.94, "highest_plasma_frequency_eV": 3.1, "resistivity_times_mean_free_path_along_best_axis_1e-16_ohm_m2": 34.4, "resistivity_times_mean_free_path_along_worst_axis_1e-16_ohm_m2": 36.9}, "structure": {"cell": {"a": 8.621, "b": 14.928, "c": 8.528, "beta": 109.73}, "sites": [["Ba", "4i", 0.2512, 0, 0.7683], ["Ba", "8j", 0.2409, 0.1642, 0.2303], ["Sb", "2a", 0, 0, 0], ["Te", "4g", 0, 0.3335, 0], ["I", "2d", 0, 0.5, 0.5], ["I", "4h", 0, 0.1684, 0.5]], "relaxed_in": "r²SCAN+rVV10", "starting_structure": "a calculated one from the Alexandria database"}, "ground_state": {"method": "r²SCAN+rVV10", "program": "dft", "energy_above_hull_meV_per_atom": 0, "magnetic_order": "none"}, "notes_on_the_results": {"notes": ["The plasma frequency is 3.10 eV at 8° from a, 3.07 along b and 2.94 at 8° from the normal to the ab plane, with a root mean square of 3.04. On their own k-mesh, these sums have 0.36 states per eV and atom at the Fermi level.", "The resistivity times λ is 34.4 × 10⁻¹⁶ Ω m² along b, 34.7 at 9° from a and 36.9 at 9° from the normal to the ab plane, with a harmonic mean of 35.3."]}, "run_times": {"this_property": ["r²SCAN+rVV10 single point with band energies, 5 runs (12 atoms, 96 k-points): from 14 s (bands at 53 k-points) to 3.0 min (bands at 320 k-points) on 16 vCPUs, summing to 5.0 min.", "BoltzTraP2, band interpolation and Boltzmann transport, 3 runs (12 atoms, 5 bands): from 3 s (53 irreducible k-points) to 3 s (336 irreducible k-points) on 4 vCPUs (AMD EPYC), summing to 9 s.", "Together these used 81 vCPU-minutes."]}}